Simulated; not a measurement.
{"formula": "Ti2IrGa", "space_group": "Cmmm", "property": "optical response and colour of a metal", "method": {"name": "r²SCAN", "program": "dft", "known_error": "In our tests on 21 metals, its reflectance near 633 nm missed the measured one by 4 percentage points in the median, but by 19 to 28 in copper, TiN and AuAl₂, and in an earlier test by 38 in VN."}, "notes": ["The spectrum is that of independent particles, without local fields or spin–orbit coupling. The free electrons' damping isn't calculated, but taken as 0.1 eV. The transitions between bands are smeared by 0.1 eV, and their lifetimes, which would smooth peaks and dips, are left out.", "A reflectance is a flat surface's at normal incidence, and the colour is that of its mirror reflection in daylight. They and ε are means over polarisations. The film is free-standing and has that mean ε, and the sunlight is AM1.5G. The sphere is far smaller than the wavelength, and a value for a range is a mean over photon energy.", "These are the figures of the magnetic order that is given, and can change much with that order. The plasma energy and colour can be far off if the moments are false.", "The lowest plasmon is taken as the first energy at which ε₁ rises through zero with an ε₂ under 2, or under 5 if that zero is sharp. The strongest peak of energy loss can lie far higher. Over 8 eV ε₁ often grazes zero, so the plasmon can be many eV wide, and another zero could have counted. Its energy hasn't been tested against measurement."], "caution": "The crystal's structure or ground state is in some doubt; see the notes after the results.", "structure": {"cell": {"a": 5.55, "b": 7.543, "c": 2.888}, "sites": [["Ti", "4e", 0.25, 0.25, 0], ["Ir", "2c", 0.5, 0, 0.5], ["Ga", "2d", 0, 0, 0.5]], "relaxed_in": "r²SCAN", "starting_structure": "a calculated one from the Open Quantum Materials Database"}, "values": {"unscreened_plasma_energy_of_free_electrons_eV": 4.35, "least_unscreened_plasma_energy_over_polarisations_eV": 3.37, "polarisation_of_plasmon_and_onset": "along a", "lowest_plasmon_eV": 16.61, "interband_onset_eV": null, "reflectance_percent": {"450 nm": 54, "550 nm": 54, "633 nm": 54, "650 nm": 55}, "permittivity_at_633_nm": {"ε1": 2.9, "ε2": 23}, "interband_ε2": {"0.5 eV": 70, "0.75 eV": 37, "1 eV": 28, "1.25 eV": 25, "1.5 eV": 23, "2 eV": 22, "3 eV": 16, "5 eV": 12}, "colour_CIELAB": {"L*": 78, "a*": 0, "b*": 0, "C*": 0}, "sunlight_absorbed_by_an_opaque_piece_percent": 42, "daylight_through_a_10_nm_film_percent": 20, "width_of_hyperbolic_range_eV": 0.0, "absorption_of_a_small_sphere_in_water_um2_per_um3": {"400 to 700 nm": 13, "700 to 1350 nm": 5.1}, "mean_interband_ε2_from_800_to_2500_nm": 33}, "ground_state": {"method": "r²SCAN", "program": "dft", "energy_above_hull_meV_per_atom": 35, "magnetic_order": "antiferromagnetic"}, "notes_on_the_results": {"notes": ["The free electrons' plasma energy is 4.35 eV (5.3 along a, 4.1 along b and 3.4 along c). The plasmon is given for light polarised along a, where the crystal conducts best. That polarisation's ε₁ first rises through zero at 1.32 eV, but with an ε₂ of 23 that is too damped to count as a plasmon. The lowest zero that is sharp, or has little loss, is the plasmon at 16.61 eV.", "For light polarised along a, the ε₂ of the transitions between bands is already over 1 at 0.3 eV, the lowest energy that is looked at, so no onset is given. A clear window, in which it stays under 1 just above the plasmon, is looked for only where the plasmon lies under 5 eV.", "At 633 nm, depending on the polarisation, it reflects 54% along a, 52% along b and 56% along c, a contrast of 3 points by the unrounded values.", "The absorption of a small sphere of it in water has no strong, clear peak between 0.5 and 5 eV, but rises to 44 μm² per μm³ by 5 eV. The sphere's plasmon needs ε₁ near −3.5 and a small ε₂.", "From 2.37 eV to 4.70 eV, ε₁ is negative for one polarisation and positive for another, and that is the widest of several such stretches. But to count as hyperbolic it has to be larger in size than ε₂ in both, and no such range is 0.05 eV wide. Within that stretch it comes nearest at 3.10 eV, where ε is −1.4 + 17i along a, 2.3 + 12i along b and −3.3 + 18i along c.", "The remaining notes are on the crystal's structure and ground state.", "DFT often gives a metal weak moments that the real one lacks, so this one's may not be real."]}, "run_times": {"this_property": ["r²SCAN single point with independent-particle optics (8 atoms, 1,764 k-points, 882-point k-mesh for the optics, 124 bands, k·p interpolation between the k-points, spin-polarised): 2.1 min on 16 vCPUs (AMD EPYC)."]}}